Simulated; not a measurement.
{"title": "On ZnF₂(110), one Zn atom takes 1 OiPr in exchange for the surface's halide", "sort": "ligand exchange", "process": "A model of a step in thermal atomic layer etching. Materials and reagents are varied systematically, so this pair needn't be a known or workable etch.", "surface": "ZnF₂(110). The reacting atom is one of the top Zn atoms, chosen for its low coordination. It starts with 5 F as neighbours, of which no F is terminal.", "notation": "Each energy is that of its equation's right side less the left, so it's negative where energy is released. What isn't in square brackets is a gas. OiPr is isopropoxide.", "series": [{"series": "On fluorides and fluorinated surfaces, a metal atom takes 1 OiPr in exchange for the surface's halide", "what_changes": "the surface", "here": "ZnF₂(110)"}, {"series": "On ZnF₂(110), one Zn atom takes 1 of an anionic ligand in exchange for the surface's halide", "what_changes": "the ligand", "here": "OiPr"}, {"series": "On ZnF₂(110), one Zn atom takes one OiPr after another", "what_changes": "their number", "here": 1}], "method": {"slab": "The slab was cut from the crystal, at r²SCAN+rVV10's lattice, as a stoichiometric and nonpolar one whose ending the learned potential PET-MAD chose. Both its sides were relaxed in r²SCAN+rVV10 before its lowest atoms were held. For this record DFT relaxed all but the 40 held atoms of the slab's 144 (Zn₄₈F₉₆), in a periodic cell of 13.24 by 14.13 Å at 62° (1.65 nm²) that is 30 Å high.", "dft": "Plane-wave PAW DFT in our DFT code, with a cutoff of 570 eV (around which the plane waves fade out), the Γ point alone, Gaussian smearing of 0.02 eV and a dipole correction. Each gas is one molecule in a box, at the same cutoff. Structures were converged on r²SCAN+rVV10's own forces, to 0.03 eV/Å unless a doubt says otherwise, by our optimiser, in which a learned potential only chooses the next point. Each energy is then a single point with a search for lower electronic states, magnetic ones included. The values in HSE06-D3(BJ), rev-vdW-DF2, RPBE and ωB97M-V are such single points on r²SCAN+rVV10's structures, and not those methods' own minima or saddles. RPBE has no dispersion term, so can put a state that dispersion binds, as it does a large adsorbed molecule, far too high.", "search": "Each changed surface was searched with the potential PET-MAD-S 1.6, learned from r²SCAN without spin, with D3(BJ) added, in 144 to 624 relaxations from random starts, short hot dynamics, ligands placed anew and hops of anions. Only forms in which every ligand is whole and bonded to the reacting atom, and no other metal atom has moved by over 1.6 Å, were counted. Those counts include a deeper search, from new starts and with more moves of anions, for the surface without its Zn atom and 2 F. The vacancy was also searched without the limit on moves. Molecules' shapes and spins were searched with the learned potential OrbMol-v2. DFT relaxed the lowest one or few of each, and its own lowest is given. A lower form may exist.", "crystal": "The bulk crystal is ZnF₂ in the space group P4_2/mnm, relaxed in r²SCAN+rVV10, with a 5×5×7 mesh of k-points."}, "known_errors": ["This sort missed our check against the temperatures at which chlorosilanes and TiCl₄ begin to etch fluoride powders, which tests only an order. Over 17 cases, the energy of an atom's whole removal from one flat face in r²SCAN+rVV10 put 28 of 38 like pairs (74%) in the measured order, where the mark was 75% and chance gives 50%. Those cases rest on seven slabs, and no other ligand or sort of surface was tested.", "A search with twice the effort and another seed led DFT to a form of one of the changed surfaces over 0.1 eV lower in 11 of 46 repeated cases (by up to 1.33 eV). Those repeats were made without any deeper search. On halides, slabs with 1.5 to 2.1 times the atoms changed 12 cases' energies by 0.076 eV on average (2.1% of their mean size), and by at most 0.22. VASP, on the same structures and where it found the same total moments, changed 26 cases' energies by 0.035 eV on average (1.3% of their mean size), and by at most 0.18. A finer k-mesh changed 24 cases' energies by 0.007 eV on average (0.2% of their mean size), and by at most 0.08.", "With two or more ligands on the atom, one search alone can miss a far lower form. ", "Molecules and crystals passed our check of the changes between like cases, against measured or tabulated enthalpies, which include the vibrations that these energies lack. r²SCAN+rVV10's mean errors, with their shares of the enthalpies' mean size, were 0.17 eV (5%) for 19 sublimations of halides, 0.10 eV (9%) for 13 gaseous dimers and adducts, 0.31 eV (33%) for 9 gas reactions that each exchange two to four F for Cl (half of it from InF₃ alone) and 0.33 eV (35%) for 4 reactions that form gaseous acetylacetonates. In the first two groups its values mostly lie above the enthalpies. On r²SCAN+rVV10's structures the four shares were 4, 8, 50 and 52% in HSE06-D3(BJ); 11, 10, 39 and 46% in rev-vdW-DF2; 43, 42, 41 and 53% in RPBE; 4, 5, 35 and 24% in ωB97M-V.", "Energies are electronic ones, extrapolated to no smearing, with no zero-point, thermal or entropy terms and no spin–orbit coupling. They hold for this slab and coverage, and the slab's size wasn't varied for this case.", "These are differences between minima. No barrier was calculated, nor any decomposition of the ligands, and each gas is the one written molecule, though some would condense or form larger ones."], "values": [{"quantity": "energy to take up the last ligand from its acid", "definition": "[the starting surface] + iPrOH → [the surface with 1 OiPr on its Zn atom and 1 F fewer] + HF", "eV": {"r²SCAN+rVV10": -0.33, "HSE06-D3(BJ)": -0.25, "rev-vdW-DF2": -0.3, "RPBE": 0.49, "ωB97M-V": -0.33}, "agreement": "The 4 methods with dispersion agree on the sign, and span 0.08 eV, or 24% of r²SCAN+rVV10's value. RPBE, without dispersion, has the opposite sign to r²SCAN+rVV10."}, {"quantity": "energy for the atom to leave with its ligands", "definition": "[the surface with 1 OiPr on its Zn atom and 1 F fewer] → [the surface without its Zn atom and 2 F] + ZnF(OiPr)", "eV": {"r²SCAN+rVV10": 4.62, "HSE06-D3(BJ)": 4.13, "rev-vdW-DF2": 3.65, "RPBE": 1.7, "ωB97M-V": 4.5}, "agreement": "The 4 methods with dispersion agree on the sign, and span 0.97 eV, or 21% of r²SCAN+rVV10's value. RPBE, without dispersion, has the same sign as r²SCAN+rVV10."}, {"quantity": "energy for the atom to leave as its plain halide", "definition": "[the starting surface] → [the surface without its Zn atom and 2 F] + ZnF₂", "eV": {"r²SCAN+rVV10": 4.03, "HSE06-D3(BJ)": 3.59, "rev-vdW-DF2": 3.09, "RPBE": 1.83, "ωB97M-V": 3.85}, "agreement": "The 4 methods with dispersion agree on the sign, and span 0.94 eV, or 23% of r²SCAN+rVV10's value. RPBE, without dispersion, has the same sign as r²SCAN+rVV10."}, {"quantity": "energy of the whole removal from this site", "definition": "[the starting surface] + iPrOH → [the surface without its Zn atom and 2 F] + ZnF(OiPr) + HF", "eV": {"r²SCAN+rVV10": 4.29, "HSE06-D3(BJ)": 3.87, "rev-vdW-DF2": 3.35, "RPBE": 2.19, "ωB97M-V": 4.17}, "agreement": "The 4 methods with dispersion agree on the sign, and span 0.94 eV, or 22% of r²SCAN+rVV10's value. RPBE, without dispersion, has the same sign as r²SCAN+rVV10."}, {"quantity": "energy of the vacancy's healing", "definition": "[the surface without its Zn atom and 2 F] → [the surface without its Zn atom and 2 F, with its other metal atoms free to change sites]", "eV": {"HSE06-D3(BJ)": -0.65, "rev-vdW-DF2": -0.64, "RPBE": -0.57, "ωB97M-V": -0.68}}, {"quantity": "energy of the whole removal from the bulk crystal", "definition": "[one Zn atom's share of the bulk crystal] + iPrOH → ZnF(OiPr) + HF", "eV": {"r²SCAN+rVV10": 3.11, "HSE06-D3(BJ)": 2.86, "rev-vdW-DF2": 2.42, "RPBE": 1.63, "ωB97M-V": 3.04}, "agreement": "The 4 methods with dispersion agree on the sign, and span 0.69 eV, or 22% of r²SCAN+rVV10's value. RPBE, without dispersion, has the same sign as r²SCAN+rVV10."}], "notes": ["The energies of leaving and removal are to the vacancy at the atom's own site. Adding the energy of healing gives them once its neighbours have moved."], "states": {"about": "All of these are r²SCAN+rVV10's, unless a key names another method. An atom's number is its place in the cell, and a bonded neighbour is any atom within about 1.3 times the sum of the covalent radii. A slab's gap and edges are those of the whole thin slab at its k-points, surface states and underside included, so they aren't the material's own. Where a molecule has no bound empty level, its LUMO is a state of its box. The dipole is the whole cell's, and is positive where its positive end is on top. Numbers differ from state to state. Positions are those of the reacting atom, its ligands and their bonded neighbours, or of the atoms around a vacancy, with the vacuum along +z.", "each": [{"state": "the starting surface", "formula": "Zn₄₈F₉₆", "bonded_neighbours_Å": {"Zn43": "F87 1.96, F100 2.00, F120 2.00, F97 2.00, F123 2.00"}, "bonds_that_tie_it_to_the_surface_Å": {"Zn43": [1.96, 2.0, 2.0, 2.0, 2.0]}, "bader_charges_e": {"Zn43": 1.52}, "gap_eV": {"r²SCAN+rVV10": 3.79, "HSE06-D3(BJ)": 5.55}, "band_edges_from_the_vacuum_eV": {"r²SCAN+rVV10": {"highest_filled": -8.34, "lowest_empty": -4.55}, "HSE06-D3(BJ)": {"highest_filled": -9.63, "lowest_empty": -4.08}}, "dipole_e_Å": -0.05, "positions_Å": "Zn43 9.98 6.24 13.81; F87 9.83 6.24 11.85; F97 11.22 4.68 13.87; F100 11.22 7.80 13.88; F120 8.77 4.68 14.12; F123 8.77 7.80 14.12"}, {"state": "the surface with 1 OiPr on its Zn atom and 1 F fewer", "formula": "Zn₄₈C₃H₇OF₉₅", "other_starts_relaxed_by_dft_lie_higher_by_eV": [0.0, 0.09, 0.32], "bonded_neighbours_Å": {"Zn43": "F87 1.97, F96 2.01, F99 2.04, F119 2.06, O144 2.00"}, "bonds_that_tie_it_to_the_surface_Å": {"Zn43": [1.97, 2.01, 2.04, 2.06]}, "ligands'_bonds_to_metal_atoms_Å": ["OiPr: O144–Zn38 2.16, O144–Zn43 2.00, O144–Zn44 2.00"], "rise_from_its_starting_place_Å": 0.02, "bader_charges_e": {"Zn43": 1.47, "O144": -1.16, "sum over the ligands": -0.54}, "gap_eV": {"r²SCAN+rVV10": 3.84, "HSE06-D3(BJ)": 5.28}, "band_edges_from_the_vacuum_eV": {"r²SCAN+rVV10": {"highest_filled": -7.82, "lowest_empty": -3.98}, "HSE06-D3(BJ)": {"highest_filled": -8.8, "lowest_empty": -3.52}}, "dipole_e_Å": 0.47, "positions_Å": "Zn38 6.78 7.80 14.01; Zn43 9.96 6.28 13.83; Zn44 9.95 9.33 13.83; F87 9.78 6.25 11.87; F96 11.20 4.69 13.86; F99 11.29 7.80 13.61; F119 8.73 4.63 14.04; O144 8.87 7.80 14.55; C145 8.98 7.80 16.03; C146 9.70 6.55 16.47; C147 9.68 9.06 16.48; H148 7.96 7.79 16.41; H149 10.74 6.52 16.09; H150 9.79 6.52 17.56; H151 9.15 5.65 16.17; H152 9.12 9.95 16.18; H153 9.77 9.09 17.57; H154 10.72 9.11 16.10"}, {"state": "iPrOH", "formula": "C₃H₈O", "bonded_neighbours_Å": {"H1": "O2 0.96"}, "bader_charges_e": {"H1": 0.55, "O2": -1.11}}, {"state": "HF", "formula": "HF", "bonded_neighbours_Å": {"H1": "F2 0.92"}, "bader_charges_e": {"H1": 0.72, "F2": -0.72}}, {"state": "the surface without its Zn atom and 2 F", "formula": "Zn₄₇F₉₄", "other_starts_relaxed_by_dft_lie_higher_by_eV": [0.1, 0.11], "bonded_neighbours_Å": {"F86": "Zn15 1.92, Zn17 1.93", "F96": "Zn42 1.90, Zn22 1.92", "F99": "Zn24 1.90, Zn43 1.91", "F119": "Zn42 1.91, Zn36 1.92", "Zn43": "F128 1.88, F99 1.91, F90 1.99, F124 2.08, F102 2.10", "Zn36": "F131 1.91, F119 1.92, F121 1.96, F118 2.06, F120 2.14", "Zn38": "F128 1.93, F132 1.93, F131 1.95, F123 2.15, F122 2.17, F121 2.22", "Zn22": "F127 1.92, F96 1.92, F97 1.97, F94 2.00, F95 2.18"}, "gap_eV": {"r²SCAN+rVV10": 3.79, "HSE06-D3(BJ)": 5.56}, "dipole_e_Å": 0.13, "positions_Å": "Zn22 13.20 4.50 13.74; Zn36 6.74 4.86 13.82; Zn38 6.72 7.88 14.09; Zn43 10.00 9.27 13.84; F86 9.79 6.23 11.87; F96 11.29 4.52 13.95; F99 11.41 7.98 13.91; F119 8.34 4.06 14.52"}, {"state": "ZnF(OiPr)", "formula": "ZnC₃H₇OF", "bonded_neighbours_Å": {"Zn1": "F2 1.72, O3 1.75"}, "bader_charges_e": {"Zn1": 1.26, "F2": -0.7, "O3": -1.12}, "homo_lumo_gap_eV": {"r²SCAN+rVV10": 4.84, "HSE06-D3(BJ)": 5.92}, "positions_Å": "Zn1 7.03 8.08 7.78; F2 7.09 8.89 6.27; O3 6.86 7.16 9.26; C4 7.65 7.52 10.39; C5 9.13 7.35 10.10; C6 7.33 8.93 10.86; H7 7.36 6.81 11.18; H8 9.45 8.06 9.33; H9 9.74 7.53 10.99; H10 9.33 6.34 9.75; H11 6.26 9.04 11.03; H12 7.86 9.18 11.78; H13 7.63 9.66 10.09"}, {"state": "ZnF₂", "formula": "ZnF₂", "bonded_neighbours_Å": {"Zn1": "F3 1.71, F2 1.71"}, "bader_charges_e": {"Zn1": 1.36, "F3": -0.68}}, {"state": "the surface without its Zn atom and 2 F, with its other metal atoms free to change sites", "formula": "Zn₄₇F₉₄", "other_starts_relaxed_by_dft_lie_higher_by_eV": [0.11], "bonded_neighbours_Å": {"Zn38": "F122 1.93, F86 1.97, F96 2.01, F120 2.03, F131 2.03", "F86": "Zn38 1.97, Zn15 2.03, Zn17 2.03", "F96": "Zn42 1.98, Zn38 2.01, Zn22 2.12", "F120": "Zn24 2.03, Zn43 2.03, Zn38 2.03", "Zn43": "F122 1.93, F90 1.97, F101 2.01, F120 2.03, F123 2.03", "Zn42": "F82 1.96, F96 1.98, F115 2.00, F93 2.01, F131 2.02", "Zn24": "F128 1.94, F127 1.94, F120 2.03, F98 2.03, F99 2.14, F97 2.14", "Zn36": "F119 1.88, F130 1.91, F117 2.01, F118 2.07, F131 2.07"}, "gap_eV": {"r²SCAN+rVV10": 3.79, "HSE06-D3(BJ)": 5.55}, "dipole_e_Å": 0.3}]}, "run_times": ["r²SCAN+rVV10 relaxation in our DFT code, with the learned potential PET-MAD choosing the steps, 10 runs (141 to 154 atoms): 34 to 232 s each on 16 vCPUs (AMD EPYC, Intel Xeon).", "r²SCAN+rVV10 single point in our DFT code, with a search for lower electronic states, 10 runs (141 to 154 atoms): 64 to 197 s each on 16 vCPUs (AMD EPYC, Intel Xeon).", "search for low forms with the learned potential PET-MAD and D3(BJ), 4 runs (141 to 154 atoms): 1,735 to 4,785 s each on 16 vCPUs (AMD EPYC, Intel Xeon).", "search for low forms with the learned potential PET-MAD and D3(BJ), 2 runs (141 to 144 atoms): 1,988 to 2,667 s each on 32 vCPUs (AMD EPYC, Intel Xeon).", "rev-vdW-DF2 single point in our DFT code, with a search for lower electronic states, 4 runs (141 to 154 atoms): 45 to 77 s each on 16 vCPUs (AMD EPYC).", "RPBE single point in our DFT code, with a search for lower electronic states, 4 runs (141 to 154 atoms): 33 to 93 s each on 16 vCPUs (AMD EPYC, AMD EPYC 9755).", "HSE06-D3(BJ) single point in our DFT code, with a search for lower electronic states, 2 runs (141 to 144 atoms): 16 to 18 s each on one H200.", "ωB97M-V single point in our DFT code, with a search for lower electronic states, 2 runs (141 to 144 atoms): 42 to 44 s each on one H200.", "HSE06-D3(BJ) single point in our DFT code, with a search for lower electronic states, 2 runs (141 to 154 atoms): 18 to 25 s each on one H100.", "ωB97M-V single point in our DFT code, with a search for lower electronic states, 2 runs (141 to 154 atoms): 42 to 52 s each on one H100.", "search for a molecule's low forms with the learned potential OrbMol-v2, 4 runs (2 to 13 atoms): 10 to 30 s each on 8 vCPUs (AMD EPYC, Intel Xeon).", "r²SCAN+rVV10 relaxation of a molecule in our DFT code, with the learned potential OrbMol-v2 choosing the steps, 4 runs (2 to 13 atoms): 12 to 52 s each on 16 vCPUs (AMD EPYC, Intel Xeon).", "r²SCAN+rVV10 single point of a molecule in our DFT code, with a search for lower electronic states, 4 runs (2 to 13 atoms): 30 to 172 s each on 8 vCPUs (AMD EPYC, Intel Xeon).", "rev-vdW-DF2 single point of a molecule in our DFT code, with a search for lower electronic states, 4 runs (2 to 13 atoms): 16 to 119 s each on 8 vCPUs (AMD EPYC, Intel Xeon).", "RPBE single point of a molecule in our DFT code, with a search for lower electronic states, 4 runs (2 to 13 atoms): 9 to 66 s each on 8 vCPUs (AMD EPYC, Intel Xeon).", "HSE06-D3(BJ) single point of a molecule in our DFT code, with a search for lower electronic states, 3 runs (2 to 12 atoms): 19 to 32 s each on 8 vCPUs (AMD EPYC).", "a run of our DFT code that needed more memory (12 atoms): 41 s on 8 vCPUs (AMD EPYC).", "ωB97M-V single point of a molecule in our DFT code, with a search for lower electronic states (12 atoms): 16 s on one H200.", "ωB97M-V single point of a molecule in our DFT code, with a search for lower electronic states, 2 runs (2 to 3 atoms): 60 to 66 s each on 8 vCPUs (AMD EPYC).", "HSE06-D3(BJ) single point of a molecule in our DFT code, with a search for lower electronic states (13 atoms): 13 s on one H100.", "ωB97M-V single point of a molecule in our DFT code, with a search for lower electronic states (13 atoms): 18 s on one H100.", "r²SCAN+rVV10 single point of the bulk crystal in our DFT code, with a search for lower electronic states (6 atoms): 3 s on 16 vCPUs (AMD EPYC).", "rev-vdW-DF2 single point of the bulk crystal in our DFT code, with a search for lower electronic states (6 atoms): 4 s on 16 vCPUs (AMD EPYC).", "RPBE single point of the bulk crystal in our DFT code, with a search for lower electronic states (6 atoms): 3 s on 16 vCPUs (AMD EPYC).", "HSE06-D3(BJ) single point of the bulk crystal in our DFT code, with a search for lower electronic states (6 atoms): 47 s on 16 vCPUs (AMD EPYC).", "ωB97M-V single point of the bulk crystal in our DFT code, with a search for lower electronic states (6 atoms): 15 s on one H200."]}